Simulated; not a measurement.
{"film": "amorphous In–W oxide (In:W = 14:1)", "defect": "an oxygen vacancy", "series": "Oxygen vacancies in amorphous In–W oxide (In:W = 14:1), from site to site", "method": "Plane-wave PAW DFT in our DFT code, at the one k-point (¼, ¼, ¼) and at the film's own fixed lattice. r²SCAN found the structures, with the middle of a smooth cutoff at 330 eV in the searches and then at 540 eV. HSE06, DD-PBE0 and HISS are single points at those structures, at 510 eV. DD-PBE0 has 1/ε∞ = 0.24 of exact exchange, by the film's calculated ε∞, and HISS is a double range-separated hybrid. An even number of electrons was relaxed without spin, and then tested for a lower magnetic state in r²SCAN, but in the hybrids' single points only at saddles with a narrow gap, and where W has about a fifth or more of r²SCAN's highest filled level. \"HSE06, relaxed\" is no single point, but has each structure converged again in HSE06. At each charge DFT relaxed starting structures about the site, and for a full shell that stayed there a learned potential proposed more. The lowest form at the site was taken, which needn't be the lowest in the cell. Where hops were searched, it then settled, step by step, into any lower minimum that it reaches with its electrons kept, either over less than 0.2 eV or, if that minimum is no hop away, by a way no higher than its lowest hop. Values are for the settled form unless they say otherwise. No search was made for single electrons on one or two W ions, which r²SCAN may not hold. A vacancy lies at that O site of the perfect film which is left over when all O are matched to those by the least movement, so it can move while trapped electrons stay on some of the same metals. An ionised one often settles at another site, and its main level then includes that move. Annealing, which wasn't done, would let an ionised one find lower sites and the glass close up further about it, and so raise its levels. Where no other start held two electrons, some moved metals or an O by 1 to 3 Å to make room for them, and how fast such a form arises is unknown. A formation energy has the Fermi level at the conduction edge, counts O from ½O₂ and H from ½H₂ at rest, and has Kumagai and Oba's correction for a charge's images. A level (q/q′) is the Fermi level at which those charges tie. Levels are counted from the same method's conduction edge in the perfect cell, with its atoms at rest, so a negative one is in the gap and a positive one in the band. That edge is at Γ, from a 2×2×2 mesh. Electrons that spread over more than a quarter of the atoms are the band's, and give no value. Atoms' shares and charges, lengths and harmonic wavenumbers are r²SCAN's. A free energy adds the ideal gas and three modes for each atom that comes or goes, and no other change in the film's vibrations or edges. To see whether the glass itself had relaxed, each full shell's form was undone, with any missing O put back in the best of up to 25 holes. A form one hop away wasn't, and may include such a gain. It's the end of one of the lowest few hops, and others may end lower. A metal counts as bonded to O and to H within 2.65 and 2.45 Å for In and 2.55 and 2.25 Å for W. A bond to O is broken or made if it passes that by 0.15 Å on both sides. Coordinates are in Å from the O, the vacant site, the H or the middle of two H.", "film's_making": "The film is modelled by 6 cubic and periodic cells of 156 atoms, with no surface and no hydrogen of their own. They're fully oxidised (In at +3, W at +6), so no cation dopes them, and they have no carriers. A learned potential cooled each from a melt, at 30 K/ps from 1,900 to 700 K, at no pressure. Its cations began mixed at random, and cells so small can't show whether they would separate. 1 more of this film's cells was dropped for beginning to crystallise. r²SCAN relaxed the cells to zero pressure, though a cube keeps a shear stress, mostly of 1 to 2 GPa, and aged them: it put a vacancy (neutral, and +2) or a proton at each O, or a hydride beside each metal atom, relaxed, undid that and relaxed again, and kept forms that were over 0.04 eV lower with no O–O or metal–metal bond. A wider search can still find lower ones. A sputtered or ALD film isn't made so, and its structure may differ.", "known_errors": "A random sample of defects was repeated, across some tens of amorphous oxides of In or Sn with various other cations. At the same structures, 34 r²SCAN levels differed in VASP by 0.03 eV, and 70 formation energies by 0.05 (root mean squares; 2 and 4% of the gap). From each method's conduction edge, 136 levels lay on average 0.53 eV higher in r²SCAN than in the RPA with G₀W₀'s edge, and 0.38 higher in HSE06 (20 and 14% of G₀W₀'s gap). DD-PBE0's and HISS's differed from the RPA's by 2 and 4% of it (root mean squares), though their gaps are 19 and 23% wider. None of those was a one-electron level, or that of a hydroxyl's own search. The following tests are of the same methods in amorphous In–Ga–Zn oxides, and not in this film. At 34 sites r²SCAN's search was repeated with twice the effort and another seed. Of their 60 forms, 49 kept their energy within 0.05 eV. Seven came out lower, by up to 0.4 eV (about 30% of r²SCAN's gap), and four higher, by up to 0.75. Forms in five compositions were relaxed again in cells eight times as large, in r²SCAN at the lower cutoff and with no new search. Some bare vacancies then gave their electrons to the band, and fell by 0.4 to 1.5 eV (30% of r²SCAN's gap or more), so the small cell can hold forms that a film wouldn't. They were all three neutral ones whose filled level lay within 0.3 eV of the conduction edge, three of 13 from there to 0.7, and seven of nine at +1 within 0.6, but none of 13 deeper forms. With electrons kept at the defect, 39 levels moved by 0.05 eV (root mean square; 4% of that gap), and 81 formation energies by 0.06, but 20 others, in which more than five atoms move over 0.5 Å, by 0.18 (15%). Where the ionised vacancy barely stays at its site, how far it settles depends on the search. ", "lab_check": "Nothing that this method gives for defects in this film has been checked against measurements. Against six measured amorphous oxides with Sn or Mg, HSE06's gaps were on average 31% too narrow, and HISS's and DD-PBE0's 12 and 15% off (root mean squares). What follows is of the same method in oxides of In, Ga and Zn alone. We found no measured thermodynamic level or formation energy of this defect in an amorphous film, so those and their trends with composition are unchecked. In crystalline ZnO, each method makes the vacancy deep, with no stable +1 charge, as is observed. Its filled level's depth there was 32% (1.0 eV) less than its absorption peak's energy in HSE06, which misses our bar of 0.8 eV, and 9 to 11% less in DD-PBE0 and HISS. With no bar set, 53 neutral vacancies' filled levels in amorphous InGaZnO₄ were compared with the mean optical depths of states in two sorts of transistor, which were put down to vacancies only by comparison with DFT. On average HSE06's were 17 and 31% too shallow, DD-PBE0's 36 and 13% too deep, and HISS's within 15%. HSE06's gap of amorphous InGaZnO₄ is 21% under measured ones, and DD-PBE0's and HISS's are 8 to 9% over.", "cell": {"atoms": "In56 W4 O96", "side_Å": 12.72, "film's_density_g/cm³": 7.04}, "site": "cell 1, site 107 (W3), an O that was chosen at random, apart from its cell's others", "that_O_in_the_perfect_film": {"its_metals_(and_how_many_O_each_has)": "W at 1.86 Å (5 O), W at 2.28 Å (6 O), W at 2.34 Å (6 O)", "Bader_charge_e": -1.19, "electron's_potential_energy_over_the_mean_at_O_eV": -0.74, "atoms_within_3.5_Å_xyz": "O 0.00 0.00 0.00; W -0.24 0.61 1.75; W 1.09 1.24 -1.58; W -1.26 -1.96 -0.24; O -1.47 -1.12 1.53; O 1.69 -0.68 -1.82; O -0.82 0.84 -2.30; O 1.11 1.76 1.83; O 2.53 1.40 -0.52; O -1.07 -1.85 -2.03; O 0.13 -2.96 0.28; O -1.68 1.64 1.86; O 0.47 2.85 -0.97; O -2.96 -0.79 -0.38; O -0.07 -0.19 3.37"}, "cell's_gap_eV": {"r²SCAN": 1.28, "HSE06": 2.22, "DD-PBE0": 2.82, "HISS": 3.15, "HSE06, relaxed": 2.28}, "calculated_static_permittivity_in_the_correction": 18.3, "charges": [{"charge": "+2", "starting_structures": "23, of which 23 went to another place or bonding", "has_settled_at_another_O_site": {"its_metals_(and_how_many_O_each_has)": "W at 1.83 Å (6 O), In at 2.16 Å (5 O)", "Bader_charge_e": -1.12, "electron's_potential_energy_over_the_mean_at_O_eV": 0.35}, "from_the_chosen_site_Å": 3.05, "film's_change": {"furthest_move": "O by 3.13 Å", "move_over_0.5_Å": "2 O", "bonds_broken": "1 In–O", "bonds_made": "1 In–O and 2 W–O"}, "atoms_within_3.5_Å_xyz": "O 1.37 -0.88 0.61; W 0.58 -1.88 -0.65; O -1.21 -1.62 -1.12; In 0.92 1.70 1.47; O -1.09 1.49 1.79; O 1.30 -1.21 -2.10; O -0.45 -2.92 1.01; O 0.67 2.26 -2.14; O 2.71 1.72 0.36; O 0.53 -1.17 3.03; In -1.59 -0.82 -2.99; O -1.89 1.25 -2.65", "formation_energy_eV": {"r²SCAN": 1.4, "HSE06": 1.41, "DD-PBE0": 1.97, "HISS": 2.43, "HSE06, relaxed": 1.38}, "of_which_the_images'_correction_in_r²SCAN_eV": 0.33}, {"charge": "+1", "starting_structures": "4, of which 4 gave electrons to the conduction band", "no_form": "r²SCAN found none here, and the hybrids weren't tried."}, {"charge": "0", "starting_structures": "61, of which 42 gave electrons to the conduction band and 6 went to another place or bonding", "trapped_electrons": {"of_the_highest_filled_level": "W with 4 O has 22% (and gains 0.47 e), In with 5 O has 20% (and gains 0.61 e)", "closest_of_those_metals": "W–In at 2.84 Å, against 4.62 in the perfect film"}, "film's_change": {"furthest_move": "In by 2.95 Å", "move_over_0.5_Å": "2 In, 8 O and 1 W", "bonds_broken": "12 In–O", "bonds_made": "7 In–O"}, "atoms_within_3.5_Å_xyz": "O -0.77 -0.98 1.25; W -0.22 0.74 1.98; In -1.06 2.16 -0.33; O 1.71 -0.51 -1.69; W -1.42 -2.05 -0.26; O -0.30 1.06 -2.30; O 1.23 1.72 1.74; O -1.19 -1.59 -1.96; W 1.61 1.37 -1.84; O 0.00 -3.13 0.11; O -3.00 -1.02 0.18; O -1.54 1.89 2.20; O 2.84 1.62 -0.57; O 0.78 3.00 -1.20", "trapped_electrons'_Kohn–Sham_level_eV": {"r²SCAN": -0.24, "HSE06": -0.71, "DD-PBE0": -1.3, "HISS": -1.28, "HSE06, relaxed": -0.86}, "formation_energy_eV": {"r²SCAN": 4.82, "HSE06": 4.5, "DD-PBE0": 4.51, "HISS": 4.88, "HSE06, relaxed": 4.48}}], "level_(+2/0)_from_the_conduction_edge_eV": {"r²SCAN": 1.71, "HSE06": 1.54, "DD-PBE0": 1.27, "HISS": 1.23, "HSE06, relaxed": 1.55}, "stable_charge_at_the_conduction_edge,_before_any_hop": {"r²SCAN": "+2", "HSE06": "+2", "DD-PBE0": "+2", "HISS": "+2", "HSE06, relaxed": "+2"}, "those_methods_agree_on_it": true, "notes": ["At charge 0, in r²SCAN, the highest filled level lies over the conduction edge or within 0.3 eV of it, so in a larger cell the band may take its electrons.", "At charge 0, r²SCAN's search found a way under 0.2 eV high on which it gives electrons to the conduction band.", "At charge 0, the first starts gave no form, so further ones moved metals or an O by 1 to 3 Å, and how fast this one arises is unknown.", "At charge 0, a start in which the vacancy went to another site lay 1.7 eV lower in the search.", "At charge 0, the film doesn't go back once the defect is undone, but in r²SCAN stays 0.57 eV over where it began."], "note_on_the_runs": "A run of rough relaxations has up to four, with the time of all and the steps of the longest.", "run_times": ["rough r²SCAN relaxations of a search, in our DFT code, 37 runs (155 to 156 atoms): 66 to 4,220 s each on 4 vCPUs (AMD EPYC, AMD EPYC 9755, Intel Xeon).", "relaxations with a learned potential, and not DFT (155 atoms): 7 s on one shared H100.", "r²SCAN relaxation and single point, in our DFT code, 4 runs (155 to 156 atoms): 257 to 1,238 s each on 8 vCPUs (AMD EPYC, AMD EPYC 9755).", "single points in HSE06, DD-PBE0, HISS, with the search for lower states, in our DFT code, 2 runs (155 atoms): 45 to 154 s each on one H100.", "HSE06 relaxation and single point, in our DFT code, 2 runs (155 atoms): 25 to 28 s each on one H100.", "the molecule O₂ in each method, in our DFT code (2 atoms): 331 s on 8 vCPUs (AMD EPYC 9755).", "r²SCAN force constants by finite differences, in our DFT code (156 atoms): 188 s on 8 vCPUs (AMD EPYC).", "single points in HSE06, DD-PBE0, HISS, with the search for lower states, in our DFT code (156 atoms): 1,553 s on 16 vCPUs (AMD EPYC 9755).", "HSE06 relaxation and single point, in our DFT code (156 atoms): 890 s on 16 vCPUs (AMD EPYC 9755).", "single points in r²SCAN, HSE06, DD-PBE0, HISS, with the search for lower states, in our DFT code (156 atoms): 4,052 s on 32 vCPUs (Intel Xeon).", "single points in HSE06, with the search for lower states, in our DFT code (156 atoms): 36 s on one H100."]}